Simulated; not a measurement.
{"formula": "YCo4Ga", "space_group": "F-43m", "property": "plasma frequency and Fermi velocity", "method": {"name": "r²SCAN", "program": "The DFT code and BoltzTraP2 26.3.1", "known_error": "In our tests on 28 metals, its plasma frequencies missed the measured ones by 13% in the median and were mostly too high, most of all in the magnets Fe and FeSn, at 1.7 and 2.6 times the measured."}, "notes": ["BoltzTraP2 interpolated the bands from 220 irreducible k-points. The sums over the Fermi surface are at 300 K, without spin–orbit coupling. The plasma frequency is Drude's, unscreened. All electrons are taken to have one mean free path λ, which isn't calculated. Correlations that make electrons heavier are left out.", "These are the figures of the magnetic order that is given, and can change much with that order.", "The remaining notes are on the crystal's structure and ground state.", "r²SCAN puts the magnetic metals Cr, Fe and Co too low in energy beside many of their compounds, so one that has been made can seem unstable, most of all where that element is among its competing phases.", "r²SCAN can give a metal moments that are too large, or that the real one lacks, and can choose the wrong order."], "values": {"plasma_frequency_eV": 3.85, "rms_fermi_velocity_1e5_m_per_s": 2.57, "resistivity_times_mean_free_path_1e-16_ohm_m2": 9.74, "spin_polarisation_of_current_percent": 16}, "structure": {"cell": {"a": 6.954}, "sites": [["Y", "4a", 0, 0, 0], ["Co", "16e", 0.625, 0.625, 0.625], ["Ga", "4c", 0.25, 0.25, 0.25]], "relaxed_in": "r²SCAN", "starting_structure": "a calculated one from the Alexandria database"}, "ground_state": {"method": "r²SCAN", "program": "dft", "energy_above_hull_meV_per_atom": 153, "magnetic_order": "ferromagnetic"}, "notes_on_the_results": {"notes": ["The mean plasma frequency is 2.93 eV for the majority spin and 2.50 eV for the minority spin, which add in squares. In these sums the two spins have 0.30 and 0.90 states per eV and atom, with root-mean-square velocities of 3.91 and 1.93 × 10⁵ m/s. With one relaxation time, the current's spin polarisation is 16%, in favour of the majority spin.", "The remaining notes are on the crystal's structure and ground state.", "Another structure of this formula, one built by analogy with a form of TbCo₄Ga, in space group P6/mmm, lies 129 meV per atom below the crystal."]}, "run_times": {"this_property": ["r²SCAN single point with band energies, 2 runs (6 atoms, 1,024 k-points, spin-polarised): 30 s (bands at 45 k-points) and 42 s (bands at 104 k-points) on 4 vCPUs (Intel Xeon).", "r²SCAN single point with band energies, 3 runs (6 atoms, 1,024 k-points, spin-polarised): from 21 s (bands at 220 k-points) to 29 s (bands at 320 k-points) on 16 vCPUs (Intel Xeon), summing to 77 s.", "BoltzTraP2, band interpolation and Boltzmann transport, 3 runs (6 atoms, 12 bands): from 5 s (45 irreducible k-points) to 8 s (220 irreducible k-points) on 4 vCPUs (AMD EPYC), summing to 19 s.", "Together these used 27 vCPU-minutes."]}}